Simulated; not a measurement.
{"formula": "ScGe", "space_group": "I4_1/amd", "property": "orbital make-up of the electronic states", "method": {"name": "r²SCAN, with Löwdin's projections of the states", "program": "our DFT code", "known_error": "In our tests on 61 crystals, our DFT code and VASP agreed within 0.05 eV on a centre and 1 point on a share nine times in ten, but another choice of orbitals often changes a share by 10 to 60% of itself, and typically moves a centre by 0.1 eV, or by 0.3 for an early metal's d and 0.7 for a metal's p."}, "notes": ["Our DFT code projects the states on free atoms' orbitals, made orthogonal by Löwdin's method, and our own script averages over energy, so counts and shares are approximate.", "A shell's centre is the mean energy of the middle 80% of its filled states, over all its element's atoms, and its marks are the means around their 10% and 90% points. Its count includes its share of the bonds, so a formally empty shell has one too.", "Energies are from the Fermi level, and states are counted down to −17 eV. A shell may have gaps between its marks, so its centre is a mean and needn't be a level. Weight in a distant band can pull a mark far out, and the centre too.", "Densities of states are of both spins, and are converged to about 5%, except beside narrow peaks and in dips. Those at the Fermi level are averaged over about 0.1 eV, so beside a steep edge they take in its tail.", "The rest of the states lies in shells that aren't named, such as most elements' outer s, or in no orbital, as between the atoms. Most metals' empty p shells aren't projected on, so their neighbours' counts and shares take in part of that weight.", "The d shell of Sc is wide enough to take in part of the neighbours' states, so its weight in the filled states and at the Fermi level can be too high."], "structure": {"origin_choice": 2, "cell": {"a": 3.887, "c": 20.197}, "sites": [["Sc", "8e", 0, 0.25, 0.0685], ["Ge", "8e", 0, 0.25, 0.2053]], "relaxed_in": "r²SCAN", "starting_structure": "a calculated one from the Alexandria database"}, "values": {"filled_shells": {"Sc 3d": {"electrons_per_atom": 1.9, "centre_eV": -1.88, "lower_mark_eV": -6.3, "upper_mark_eV": -0.2}, "Ge 4s": {"electrons_per_atom": 1.4, "centre_eV": -9.03, "lower_mark_eV": -11.2, "upper_mark_eV": -5.6}, "Ge 4p": {"electrons_per_atom": 3.1, "centre_eV": -3.07, "lower_mark_eV": -6.5, "upper_mark_eV": -1.2}}, "states_at_the_fermi_level_per_eV_per_atom": 0.75, "mean_states_per_eV_per_atom_in_ranges_from_the_fermi_level": {"−1.5 to 0 eV": 0.46, "−0.3 to 0 eV": 0.54, "0 to 0.3 eV": 0.71, "0 to 1.5 eV": 0.54}, "shares_at_the_fermi_level_percent": {"Sc 3d": 76, "Ge 4p": 18, "Ge 4s": 1, "the rest": 5}, "states_at_the_fermi_level_per_eV_per_atom_of_its_element": {"Sc 3d": 1.14, "Ge 4s": 0.011, "Ge 4p": 0.27}}, "ground_state": {"method": "r²SCAN", "program": "our DFT code", "energy_above_hull_meV_per_atom": 24, "magnetic_order": "none"}, "notes_on_the_results": {"notes": ["Within 1.5 eV of the Fermi level the density of states, per eV and atom and averaged over about 0.1 eV, is highest (0.87) at +1.40 eV. Within 1.5 eV of the Fermi level it is lowest (0.25) at −1.45 eV.", "The remaining notes are on the crystal's structure and ground state.", "The crystal lies 24 meV per atom above another structure of this formula, one from the Materials Project in space group Cmcm."]}, "run_times": {"this_property": ["Our DFT code, r²SCAN single point with density of states (8 atoms, 9×9×9 k-mesh, 17×17×17 k-mesh for the density of states): 19 s on 16 vCPUs (AMD EPYC)."]}}